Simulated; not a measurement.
{"molecule": "NiMe2", "what": "The cross section and rate for the ionisation of dimethylnickel by electrons, with its polarisability, in the gas", "formula": "C2H6Ni", "ligands": {"Me": "methyl"}, "about": "Each species is calculated as one molecule in vacuum, in its lowest form found. Molecules are chosen to fill series, and some have never been made.", "series": ["The ions of MMe2, in the gas", "The ions of NiX2, in the gas"], "method": {"structure": "The lowest form found of the neutral, a triplet, from starts that the learned potential OrbMol-v2 proposed. It was relaxed in ωB97X-D3(BJ), in PySCF.", "cross_section": "The binary-encounter-Bethe (BEB) model of Kim and Rudd (Phys. Rev. A 50, 3954), a formula with no fitted constant, on the binding and kinetic energies of Hartree–Fock orbitals from PySCF 2.15.1. Those are in def2-TZVP. The level with the largest share (97%) of the orbital that ωB97X-D3(BJ)'s ion lacks is moved to ωB97M-V's vertical ionisation energy, as is any that lies above that, and the others keep Hartree–Fock's energies, which are often too deep. The rates depend strongly on those levels, so they're rougher than the peak. It's the total over all the ions that a collision gives, but leaves out excitation followed by autoionisation. Orbitals of like energies are listed together. Atoms beyond Ne have that basis uncontracted, and SBKJC core potentials, after Huo and Kim (Chem. Phys. Lett. 319, 576). Ionisation from those cores is left out.", "on_G₀W₀'s_levels": "The same sum, on ωB97X-D3(BJ)'s orbitals in that basis, with their binding energies from PySCF's G₀W₀ (density-fitted, by analytic continuation), and with no level moved. Each estimates a band of the photoelectron spectrum, without spin–orbit coupling, though beyond about 20 eV a real band often breaks up into satellites. Levels that DFT puts deeper than 40 eV only keep DFT's energies, and are marked so. A level's make-up is Löwdin's, in the free atoms' orbitals. Each spin has levels of its own, which only roughly stand for the ion's multiplets.", "dipole_and_polarisability": "ωB97M-V without its VV10 term, in PySCF, with all electrons in x2c-TZVPPall and diffuse functions. The polarisability is the electronic part alone, from the dipole in small static fields."}, "checks_against_measurements": ["On 1 measured peak cross section of a transition metal's compound, BEB on Hartree–Fock's levels is off by 0.30 Å² (2.0%), but that is too few to judge. BEB on G₀W₀'s levels is off by 9.7%.", "The rates, and the cross sections away from the peak, aren't checked.", "On 23 measured first photoelectron bands of transition metals' compounds (mostly closed shells), G₀W₀ is off by a mean of 0.25 eV (2.6%) and at most 0.7 eV, which passes the limit of 5% that was set beforehand. Their deeper levels aren't checked.", "On 16 measured polarisabilities (of hydrides, halides, three metallocenes and OsO4), ωB97M-V is off by a mean of 0.31 Å³ (3.6%), which passes the limit of 6% that was set beforehand, as do its trends. It had no case like this one, so this counts as unchecked."], "doubts": ["Some of these results are doubtful; see the notes after them."], "vertical_ionisation_energy_eV": {"ωB97M-V": 8.77, "PBE0-D3(BJ)": 8.57, "r²SCAN-D4": 8.47, "B2GP-PLYP-D3(BJ)": 8.71, "CCSD(T)": 8.67}, "Hartree–Fock_orbitals_[binding_eV,kinetic_eV,electrons]": [[9.1, 34.7, 1, "moved to the ionisation energy"], [9.9, 36.0, 1], [11.2, 31.3, 1], [11.3, 37.9, 1], [13.8, 47.2, 1], [13.9, 35.3, 2], [14.0, 29.8, 3], [14.1, 26.0, 2], [16.8, 211.8, 1], [16.9, 233.6, 1], [17.4, 220.5, 1], [19.0, 238.1, 3], [20.3, 239.1, 2], [24.3, 33.8, 2], [24.3, 39.7, 2], [86.1, 125.9, 3], [93.1, 127.6, 3], [132.8, 66.4, 1], [138.6, 67.0, 1], [304.0, 435.9, 4]], "BEB_cross_section_Å²": {"10 eV": 0.114, "12 eV": 0.489, "15 eV": 1.41, "20 eV": 3.48, "30 eV": 6.37, "50 eV": 8.76, "70 eV": 9.3, "100 eV": 9.12, "200 eV": 7.49, "500 eV": 4.64, "1000 eV": 2.9}, "its_peak": {"eV": 76, "Å²": 9.32}, "BEB_rate_coefficient_for_Maxwellian_electrons_m³_per_s": {"kT = 2 eV": {"value": 2.7e-16, "with_the_methods'_highest_and_lowest_ionisation_energies": [2.7e-16, 3e-16]}, "kT = 3 eV": {"value": 2e-15, "with_the_methods'_highest_and_lowest_ionisation_energies": [2e-15, 2.2e-15]}, "kT = 5 eV": {"value": 1.3e-14, "with_the_methods'_highest_and_lowest_ionisation_energies": [1.3e-14, 1.3e-14]}, "kT = 10 eV": {"value": 6.5e-14, "with_the_methods'_highest_and_lowest_ionisation_energies": [6.5e-14, 6.6e-14]}}, "on_G₀W₀'s_levels": {"G₀W₀_levels_[binding_eV,kinetic_eV,electrons,make-up]": [[8.8, 47.4, 1, "83% C 2p"], [9.5, 76.8, 1, "65% C 2p, 26% Ni 3d"], [9.9, 102.9, 1, "39% C 2p, 36% Ni 3d"], [10.4, 62.9, 1, "51% C 2p, 30% Ni 4s"], [10.9, 227.6, 1, "94% Ni 3d"], [11.0, 191.1, 1, "73% Ni 3d"], [11.4, 141.1, 1, "56% Ni 3d, 32% C 2p"], [12.1, 146.3, 1, "51% Ni 3d, 25% C 2p"], [12.2, 195.2, 1, "77% Ni 3d"], [12.4, 148.5, 1, "56% Ni 3d, 26% C 2p"], [12.7, 90.4, 1, "42% C 2p, 29% H 1s"], [13.4, 119.8, 1, "44% Ni 3d, 34% C 2p"], [13.5, 27.7, 1, "58% C 2p, 38% H 1s"], [13.6, 36.0, 1, "55% C 2p, 36% H 1s"], [13.6, 49.6, 1, "52% C 2p, 32% H 1s"], [13.6, 74.1, 2, "46% C 2p, 28% H 1s"], [13.7, 167.5, 1, "67% Ni 3d, 21% C 2p"], [13.8, 193.3, 1, "79% Ni 3d"], [13.9, 123.8, 1, "48% Ni 3d, 33% C 2p"], [21.5, 34.9, 4, "53% C 2s, 41% H 1s"], [74.1, 125.4, 3, "100% Ni 3p", "DFT's"], [76.7, 126.5, 3, "100% Ni 3p", "DFT's"], [115.2, 66.0, 1, "99% Ni 3s", "DFT's"], [117.6, 66.4, 1, "99% Ni 3s", "DFT's"], [278.5, 435.5, 4, "99% C 1s", "DFT's"]], "BEB_cross_section_Å²": {"10 eV": 0.11, "12 eV": 0.496, "15 eV": 1.52, "20 eV": 3.46, "30 eV": 6.3, "50 eV": 8.86, "70 eV": 9.65, "100 eV": 9.79, "200 eV": 8.5, "500 eV": 5.5, "1000 eV": 3.49}, "its_peak": {"eV": 90, "Å²": 9.82}, "BEB_rate_coefficient_for_Maxwellian_electrons_m³_per_s": {"kT = 2 eV": 2.8e-16, "kT = 3 eV": 2.1e-15, "kT = 5 eV": 1.3e-14, "kT = 10 eV": 6.5e-14}, "agreement": "Its first level, at 8.76 eV, is within 1% of ωB97M-V's vertical ionisation energy. Its peak is 5% above that on Hartree–Fock's levels, and its rate at kT = 3 eV is 2% above theirs."}, "in_ωB97M-V": {"dipole_moment_D": 1.35, "mean_polarisability_Å³": 8.66}, "atoms_in_ωB97X-D3(BJ)_Å": "Ni 0.000 0.000 0.000; C -0.264 -1.927 -0.102; H -0.964 -2.250 0.679; H 0.680 -2.459 0.043; H -0.680 -2.213 -1.073; C 1.006 1.414 -0.885; H 0.725 1.492 -1.940; H 2.081 1.225 -0.823; H 0.798 2.378 -0.403", "notes_on_the_results": {"doubts": ["The methods disagree on the spin of NiMe2: the singlet is lower in r²SCAN-D4 and B2GP-PLYP-D3(BJ), by up to 0.52 eV. The relaxed NiMe2 is taken as the triplet in every method.", "In ωB97M-V, NiMe2⁺ at the neutral's structure is a mixture of spins (⟨S²⟩ is 1.26, against 0.75 for a pure doublet), and no energy is corrected for that."]}, "run_times": ["ωB97X-D3(BJ) relaxations of a neutral species, with its vibrations, and its single points in four functionals and with spin–orbit coupling, and its ions at that structure, its Hartree–Fock orbitals and its dipole in small fields, in PySCF (9 atoms): 645 s on 4 vCPUs (Intel Xeon).", "ωB97X-D3(BJ) single points of a neutral and its cation, with the neutral's Hartree–Fock orbitals and G0W0 levels, in PySCF (9 atoms): 60 s on 4 vCPUs (Intel Xeon)."]}